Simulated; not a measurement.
{"formula": "Ba4LaIr3O12", "space_group": "C2/m", "property": "refractive index and optical absorption", "method": {"name": "r²SCAN by independent particles, moved to HSE06's gap, without excitons, local fields, phonons or spin–orbit coupling", "program": "dft", "known_error": "We have no test on magnets, and in our tests on 54 other crystals with direct gaps over 1.2 eV, it missed the refractive index measured below the gap by 3% on average."}, "notes": ["Spin–orbit coupling, which is left out, may change the gap and this spectrum.", "The onsets share the error of HSE06's gap. In our one test on a magnet of a 4d or 5d metal HSE06's gap was about 2 eV wider than the measured one, and in 44 magnetic insulators of 3d metals it missed by 0.7 eV on average.", "Coordinates of k are in the reciprocal axes of the conventional cell.", "The remaining notes are on the crystal's structure and ground state.", "The ground state's two gaps alone don't show whether spin–orbit coupling has inverted the bands.", "The magnetic orders were compared without spin–orbit coupling, which is strong on Ir, and can change which is lowest.", "r²SCAN can choose the wrong magnetic order, or give one to a crystal that really has none."], "caution": "Some of these results are doubtful; see the notes after them.", "values": {"refractive_index_at_long_wavelengths": 2.88, "electronic_permittivity": 8.3, "refractive_index_at_589_nm": 2.36, "refractive_index_at_589_nm_by_polarisation": {"at 11° from a": 1.21, "along b": 1.64, "at 11° from c": 3.54}, "birefringence_at_long_wavelengths": 0.71, "birefringence_at_589_nm": 2.335, "abbe_number": null, "onset_of_direct_absorption_at_1_per_μm_eV": 1.35, "onset_above_band_gap_eV": 0.03, "onset_of_direct_absorption_at_10_per_μm_eV": 1.35, "direct_absorption_at_589_nm_per_μm": 8.2, "efficiency_of_an_ideal_solar_cell_0.5_μm_thick_by_direct_absorption_percent": 32.7}, "structure": {"cell": {"a": 10.251, "b": 5.995, "c": 10.751, "beta": 111.83}, "sites": [["Ba", "4i", 0.1281, 0, 0.3905], ["Ba", "4i", 0.2732, 0, 0.8428], ["La", "2a", 0, 0, 0], ["Ir", "2d", 0, 0.5, 0.5], ["Ir", "4i", 0.4324, 0, 0.2482], ["O", "4i", 0.2473, 0, 0.1127], ["O", "4i", 0.374, 0, 0.6061], ["O", "8j", 0.0111, 0.2641, 0.8465], ["O", "8j", 0.1129, 0.2637, 0.6328]], "relaxed_in": "r²SCAN", "starting_structure": "a guess, made by putting other elements into another crystal's structure, and relaxing or resizing it with learned potentials"}, "ground_state": {"method": "r²SCAN", "program": "dft", "energy_above_hull_meV_per_atom": 0, "magnetic_order": "antiferromagnetic"}, "notes_on_the_results": {"notes": ["Every transition is moved up by 1.18 eV, which makes the least direct gap 1.35 eV, as in HSE06. The band gap in HSE06 is 1.32 eV, and without phonons nothing is absorbed between the two.", "The transition across r²SCAN's least direct gap, at a point near k = (0, 0.4, 0.5), is weak: its Kane energy 2|p|²/m is 0.08 eV, as a mean over polarisations. No transition at that point up to 3.0 eV higher has a mean Kane energy of 1 eV. But absorption is strong just above that gap, so the transition across the least direct gap doesn't describe the edge.", "Up to 8 eV, the mean ε₂, smoothed, has 5 peaks, of which the lowest in energy and the most prominent are 10 at 1.5 eV, 12 at 2.6 eV, 1.6 at 4.2 eV and 7.3 at 6.8 eV.", "Light of 589 nm lies above the direct gap, so the index there is the real part of a complex one, which we haven't tested and which can change fast with the wavelength. The mean index rises by 1.4233 from 656 to 486 nm, for an Abbe number of 1.0, which doesn't count, since the crystal absorbs at or near those wavelengths.", "Sunlight (AM1.5G) offers 35.4 mA/cm² above the band gap of 1.32 eV, of which a film 500 nm thick on a mirror, with no reflection at its front, absorbs 34.6. With only the radiative loss of a perfect absorber with that gap, a film's efficiency would be 32.7%. That is as uncertain as the absorption near the edge.", "The shift exceeds the gap that it corrects, so the strength of the absorption near the edge is uncertain. Where that absorption is strong, the index is uncertain too, even at long wavelengths. In a magnet one shift for all transitions is crude, and those within an ion's own shell, which colour many such crystals, are missing. If p, d or f levels of Ir form a band edge, spin–orbit coupling mixes them, which can brighten a weak or forbidden transition, though not one that parity forbids. r²SCAN misplaces the f levels of La, so the transitions from or to them are unreliable.", "HSE06 can hold up moments and open a false gap in a compound of a 4d or 5d metal that is really a metal, as many ruthenates and molybdates are.", "The remaining notes are on the crystal's structure and ground state.", "Without a U, the gap in r²SCAN of a compound with moments on an open d shell can be several times too narrow."]}, "run_times": {"this_property": ["HSE06 single point with band energies (20 atoms, 24 k-points, bands at 8 k-points, spin-polarised): 2.2 min on 16 vCPUs (AMD EPYC).", "r²SCAN single point with independent-particle optics, 2 runs (20 atoms, 400 k-points, spin-polarised): 2.6 min (1 k-point for the optics, 71 empty bands) and 49 min (111 empty bands) on 16 vCPUs (AMD EPYC).", "Together these used 14 vCPU-hours."]}}